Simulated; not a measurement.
{"formula": "Ga2AlVO6", "space_group": "C2/c", "property": "lattice thermal conductivity", "of": {"temperature_K": 300}, "method": {"name": "the phonons' Boltzmann equation with three-phonon, four-phonon and isotope scattering but none by spins, and wave-like tunnelling between branches, on forces from r²SCAN+U", "program": "The DFT code, phono3py 4.13 and FourPhonon 1.3, with our own scripts for the force constants", "known_error": "In our test of r²SCAN near 300 K on 44 crystals that are bonded in three dimensions, it lay typically 13% above single crystals' measured values and 50% above polycrystals', and one in ten was off by a factor of 2. None of those was a metal or a magnet, or held hydrogen."}, "notes": ["The conductivity is a mean over directions, for the perfect lattice as it is at 0 K, whether or not that survives to this temperature.", "The force constants were fitted to the forces in 70 randomly displaced supercells, with Born charges found by perturbation theory with PBEsol+U, on the crystal as relaxed in that, with a U of 2.4 eV on V.", "The forces are those of the antiferromagnetic state that was calculated, at 0 K. Heat that the spins carry is left out, and so is their scattering of phonons. That scattering would lower the lattice's part, above all where the spins are disordered. In our test at 300 K, MnF₂, MnO and MnTe, and NiO and Fe₂O₃ with a U, came out at 0.7 to 1.4 times their measured conductivities, but Cr₂O₃ at 3.4 times.", "The strongest bonds set the cubic forces' share, which says little of a loosely held atom.", "The carriers' medians are weighted by the heat that each mode carries, and that of the free path needn't be the product of the other two. These medians follow whichever modes still carry the heat, so more scattering can raise them.", "Branches are counted from the lowest at each wavevector.", "The phonons' mesh has 350 wavevectors, and a listed mode's share of the heat is that of all its equivalent wavevectors together. The modes nearest Γ also stand for the longer waves that the mesh misses, so their shares, and those of the lowest frequencies, depend on the mesh.", "Tunnelling between branches is in the conductivity, and is left out of the shares of the heat and of the medians.", "The crystal is taken as perfectly ordered, and any mixing of its elements on one kind of site, as in a solid solution, would usually lower the conductivity, and greatly if their masses differ widely.", "An element's sites are numbered in the order in which the structure lists them.", "The heat capacity and the diffusivity too are the vibrations' alone.", "Wavevectors q are in the reciprocal axes of the conventional cell.", "The remaining notes are on the crystal's structure and ground state.", "In our tests on oxides, the gap in r²SCAN with a U missed measured ones by 0.5 eV on average, and was about as often too wide as too narrow.", "r²SCAN+U can choose the wrong magnetic order, or give one to a crystal that really has none."], "structure": {"cell": {"a": 9.393, "b": 8.611, "c": 5.131, "beta": 97.61}, "sites": [["Ga", "8f", 0.1886, 0.0963, 0.2981], ["Al", "4e", 0, 0.7685, 0.25], ["V", "4e", 0, 0.4091, 0.25], ["O", "8f", 0.1057, 0.2517, 0.089], ["O", "8f", 0.1121, 0.4044, 0.6277], ["O", "8f", 0.129, 0.0879, 0.6292]], "relaxed_in": "r²SCAN+U (U = 1 eV on V)", "starting_structure": "a calculated one from the Alexandria database"}, "values": {"conductivity_W_per_m_K": 23, "conductivity_by_axis_W_per_m_K": {"a": 20, "b": 22, "c": 28}, "isotopically_pure_conductivity_W_per_m_K": 24, "conductivity_in_100_nm_grains_W_per_m_K": 10, "conductivity_by_axis_within_one_100_nm_grain_W_per_m_K": {"a": 8.0, "b": 9.9, "c": 13}, "frequency_below_which_heat_is_carried_in_100_nm_grains_cm-1": {"50%": 108, "90%": 279}, "percent_of_heat_by_the_lowest_three_branches_in_100_nm_grains": 63, "lattice_thermal_diffusivity_mm2_per_s": 8.3, "isochoric_heat_capacity_MJ_per_m3_K": 2.84, "heat_carriers": {"median_free_path_nm": 160, "median_speed_km_per_s": 4.0, "median_lifetime_ps": 34, "percent_of_heat_capacity_that_carries_half_the_heat": 0.58}, "frequency_below_which_heat_is_carried_cm-1": {"50%": 78, "90%": 198}, "percent_of_heat_by_frequency_cm-1": {"0 to 50": 21, "50 to 100": 50, "100 to 150": 14, "150 to 200": 5, "200 to 250": 4, "250 to 300": 3, "over 300": 3}, "percent_of_heat_by_branch": {"1": 24, "2": 36, "3": 22, "4": 2, "5": 2, "6": 1, "7 to 60": 13}, "modes_that_carry_the_most_heat": [{"branch": 2, "at": "q = (0, 1/5, 0)", "equivalent_wavevectors": 2, "frequency_cm-1": 36, "speed_km_per_s": 4.6, "lifetime_ps": 190, "percent_of_heat": 3.5}, {"branch": 3, "at": "q = (1/5, 0, 0)", "equivalent_wavevectors": 2, "frequency_cm-1": 56, "speed_km_per_s": 7.7, "lifetime_ps": 71, "percent_of_heat": 3.2}, {"branch": 2, "at": "q = (1/5, 1/5, 0)", "equivalent_wavevectors": 4, "frequency_cm-1": 46, "speed_km_per_s": 4.5, "lifetime_ps": 100, "percent_of_heat": 3.0}, {"branch": 2, "at": "q = (1/5, 0, 0)", "equivalent_wavevectors": 2, "frequency_cm-1": 28, "speed_km_per_s": 3.8, "lifetime_ps": 240, "percent_of_heat": 2.7}, {"branch": 1, "at": "q = (0, 0, 1/7)", "equivalent_wavevectors": 2, "frequency_cm-1": 38, "speed_km_per_s": 4.2, "lifetime_ps": 140, "percent_of_heat": 2.6}, {"branch": 3, "at": "q = (0, 0, 1/7)", "equivalent_wavevectors": 2, "frequency_cm-1": 76, "speed_km_per_s": 7.7, "lifetime_ps": 41, "percent_of_heat": 2.6}, {"branch": 3, "at": "q = (0, 1/5, 0)", "equivalent_wavevectors": 2, "frequency_cm-1": 63, "speed_km_per_s": 7.9, "lifetime_ps": 48, "percent_of_heat": 2.6}, {"branch": 3, "at": "q = (1/5, 1/5, 0)", "equivalent_wavevectors": 4, "frequency_cm-1": 79, "speed_km_per_s": 7.2, "lifetime_ps": 34, "percent_of_heat": 2.6}], "heat_capacity_weighted_anharmonic_linewidth_percent_of_frequency": 0.74, "cubic_forces_at_classical_thermal_displacements_percent_of_harmonic": 14, "four_phonon_percent_of_heat_carrying_phonons_scattering": 2, "tunnelling_percent_of_conductivity": 1}, "ground_state": {"method": "r²SCAN+U", "program": "dft", "energy_above_hull_meV_per_atom": 0, "magnetic_order": "antiferromagnetic"}, "notes_on_the_results": {"notes": ["The conductivity would be 2% higher without four-phonon scattering, and unchanged in the relaxation-time approximation.", "Our own correction for the longest sound waves, which phono3py's mesh samples poorly, gives 18% of the conductivity.", "The grains' walls are taken to scatter every phonon. The conductivity in grains includes 0.34 W/(m K) of tunnelling, which was calculated again with the walls' scattering added to the modes' widths. The values by axis within one grain include tunnelling.", "By the fitted force constants, the lowest optical mode at Γ is 122 cm⁻¹, with 72% of its kinetic energy on Ga and 16% on O; and the lowest mode of the waves that double the cell, at the zone-boundary point q = (1, 0, 0), is 89 cm⁻¹, moving the atoms mostly along b, with 43% of its kinetic energy on Ga, 30% on O (13% on O3 and 11% on O1) and 17% on V. A mode can be low because its atoms are heavy, so these shares needn't show which atom is held most loosely.", "A separate calculation of its harmonic spectrum, by frozen waves, found no imaginary mode at its own wavevectors."]}, "run_times": {"this_property": ["Drawing of randomly displaced supercells: 2 s on 4 vCPUs (AMD EPYC).", "r²SCAN+U single point, 74 runs (spin-polarised): from 26 s (60 atoms, 12 k-points) to 99 s (100 atoms, 12 k-points) on 16 vCPUs, summing to 66 min.", "PBEsol+U single point, 4 runs (20 atoms, spin-polarised): from 13 s (30 k-points, light settings) to 33 s (48 k-points) on 4 vCPUs (AMD EPYC), summing to 77 s.", "PBEsol+U single point (20 atoms, 196 k-points, spin-polarised): 23 s on 16 vCPUs (AMD EPYC).", "PBEsol+U search for the lowest filling of the orbitals, 2 runs (20 atoms, 12 k-points, spin-polarised, light settings): 11 to 42 s each on 4 vCPUs (AMD EPYC).", "PBEsol+U relaxation (20 atoms, 48 k-points, spin-polarised, 5 steps): 16 s on 16 vCPUs (AMD EPYC).", "PBEsol+U single point with band energies, 2 runs (20 atoms, 196 k-points, spin-polarised): 20 s (bands at 10 k-points) and 32 s (bands at 80 k-points) on 16 vCPUs (AMD EPYC).", "PBEsol+U DFPT permittivity and Born charges with their ground state (20 atoms, 90 k-points, further k-points of its own for the field's response, spin-polarised): 77 s on 16 vCPUs (AMD EPYC).", "phono3py and FourPhonon, phonon Boltzmann transport with three-phonon scattering and randomly sampled four-phonon processes, after a fit of force constants to given forces (20 atoms, 350 three-phonon q-points): 6.1 min on 16 vCPUs (AMD EPYC).", "Together these used 20 vCPU-hours."]}}